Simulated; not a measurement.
{"formula": "HfRu2Zn", "space_group": "P4/mmm", "property": "Mössbauer parameters", "of": {"nucleus": "99Ru"}, "method": {"name": "r²SCAN", "program": "dft", "known_error": "In our tests its isomer shifts missed 11 measured ones by 0.06 mm/s on average, of a range of 1.9."}, "notes": ["The parameters are for atoms at rest. Velocities are for the γ ray of 89.4 keV. The coupling is eQVzz, for the excited level's tabulated quadrupole moment Q of +231 mb (Stone, IAEA, INDC(NDS)-0833, 2021).", "The hyperfine field rests on the calculated magnetic order, leaves out its orbital and dipolar parts, which can be as large, and isn't given as a value. In our tests on two oxides, with parallel spins, it was 0.9 and 2.9 times the measured one.", "The isomer shift is against Ru metal, from the density at the nucleus by a straight line that is fitted to the measured shifts of 11 sites. Four of those are complex ions, which we calculated in salts of our own choice. We haven't compared this nucleus's calculated couplings with measured ones.", "Spin–orbit coupling is left out, which can move the gradients at and beside Hf. In our tests it moved some heavy elements' by next to nothing, and Bi's in Bi₂Se₃ by over half.", "The gradients are those of the magnetic state, whose order, uneven filling of the orbitals or slight distortion can give a site a gradient or an asymmetry that the structure's symmetry forbids.", "The remaining notes are on the crystal's structure and ground state.", "The magnetic orders were compared without spin–orbit coupling, which is strong on Ru, and can change which is lowest."], "caution": "The crystal's structure or ground state is in some doubt; see the notes after the results.", "structure": {"cell": {"a": 4.315, "c": 3.236}, "sites": [["Hf", "1a", 0, 0, 0], ["Ru", "2e", 0, 0.5, 0.5], ["Zn", "1c", 0.5, 0.5, 0]], "relaxed_in": "r²SCAN", "starting_structure": "a calculated one from the Alexandria database"}, "values": {"sites": {"Ru": {"isomer_shift_mm_per_s": -0.32, "quadrupole_coupling_mm_per_s": -0.43, "Vzz_1e21_V_per_m2": -5.51, "asymmetry": 0.67, "Vzz_axis": "at right angles to c", "contact_hyperfine_field_T": null}}}, "ground_state": {"method": "r²SCAN", "program": "dft", "energy_above_hull_meV_per_atom": 96, "magnetic_order": "ferromagnetic"}, "notes_on_the_results": {"notes": ["At Ru the calculation gives a contact hyperfine field of −8.9 T, counted as positive along the crystal's net spin moment.", "By Löwdin's projections, Ru's d orbitals hold 7.59 electrons, and dxy + dx²−y² − (dxz + dyz)/2 − dz² is −0.05, with z along the axis of Vzz. These counts move charge from anions to cations, so they compare only between sites with like neighbours, and to about 0.03 electron. A positive imbalance makes Vzz more positive, but uneven p orbitals, which aren't counted, often outweigh it.", "The remaining notes are on the crystal's structure and ground state.", "DFT often gives a metal weak moments that the real one lacks, so this one's may not be real."]}, "run_times": {"this_property": ["r²SCAN single point with electric field gradients, 2 runs (4 atoms, spin-polarised): 51 s (6,400 k-points) and 1.7 min (16,224 k-points) on 16 vCPUs (Intel Xeon).", "r²SCAN single point (4 atoms, 3,388 k-points, spin-polarised): 2.3 min on 4 vCPUs (Intel Xeon).", "Together these used 50 vCPU-minutes."]}}